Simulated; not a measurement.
{"material": "amorphous Mg₆₁Ta₃₂Ni₇", "nominal_atomic_percent": {"Mg": 61.0, "Ni": 7.0, "Ta": 32.0}, "how_its_cells_were_made": "The learned potential PET-MAD-S 1.6 cooled 6 melts of about 100 atoms (starting temperature 2300 to 2500 K) at 26 to 77 K/ps, with its pressure corrected to DFT's, to 45% of their starting temperature, and then to 300 K in a few ps. VASP, in r²SCAN at one k-point, without spin, then relaxed each glass's atoms and volume at 0 K. So fast a quench leaves more disorder than a real glass has, and the composition may really crystallise or unmix.", "caution": "Some of these results are doubtful; see the notes after them.", "cell": "Number 1 of 6. One cell's values scatter about the glass's.", "atoms_in_the_cell": {"Mg": 61, "Ni": 7, "Ta": 32}, "structure": {"method": "A learned potential's quench, relaxed in r²SCAN by VASP.", "cubic_cell_side_angstrom": 12.685, "positions_angstrom": {"Mg": [[0.32, 7.78, 2.06], [0.47, 8.83, 11.8], [3.35, 10.37, 7.93], [3.1, 3.39, 0.26], [7.93, 4.24, 4.31], [1.97, 6.03, 4.69], [3.9, 11.36, 5.29], [3.89, 7.41, 6.69], [0.39, 4.64, 2.36], [5.39, 8.08, 9.18], [5.67, 5.14, 7.9], [12.23, 6.47, 9.84], [3.64, 5.71, 2.29], [0.87, 2.16, 5.7], [2.64, 0.75, 7.87], [2.94, 9.17, 0.93], [10.31, 7.2, 7.54], [11.92, 1.53, 11.06], [2.7, 2.88, 3.32], [4.39, 12.67, 10.4], [2.09, 12.54, 3.33], [0.52, 4.11, 11.85], [2.04, 9.37, 3.97], [3.84, 4.94, 10.35], [0.84, 8.47, 6.63], [0.19, 5.54, 7.03], [9.85, 2.17, 8.39], [11.85, 10.12, 4.31], [2.32, 7.35, 9.28], [4.33, 1.88, 5.62], [4.75, 10.72, 2.53], [2.87, 4.15, 7.27], [3.89, 0.25, 0.72], [9.7, 12.55, 1.26], [11.28, 6.21, 0.07], [1.65, 11.93, 11.51], [5.19, 4.91, 4.73], [12.46, 0.14, 8.6], [10.77, 3.78, 5.42], [0.64, 10.06, 9.16], [4.94, 2.53, 8.89], [9.86, 5.32, 2.61], [11.83, 0.71, 3.41], [10.55, 9.15, 10.05], [11.67, 6.94, 4.68], [10.76, 0.47, 6.14], [3.33, 9.7, 10.71], [0.17, 10.95, 1.51], [2.26, 6.49, 12.42], [7.25, 2.2, 6.69], [10.37, 9.25, 0.23], [0.11, 3.14, 8.59], [11.47, 11.53, 11.46], [0.97, 11.6, 6.1], [4.7, 8.01, 4.04], [10.89, 2.8, 1.03], [8.57, 4.92, 7.11], [2.21, 2.08, 10.48], [9.86, 8.57, 2.91], [0.91, 1.39, 0.93], [11.0, 10.33, 7.23]], "Ni": [[7.48, 6.66, 8.85], [10.76, 4.74, 8.31], [4.51, 7.61, 11.62], [6.47, 2.25, 4.02], [4.58, 0.66, 3.29], [9.2, 6.44, 5.02], [4.67, 5.33, 0.09]], "Ta": [[8.36, 7.18, 0.69], [7.4, 7.15, 3.43], [7.25, 0.98, 9.52], [5.56, 10.37, 12.31], [9.0, 9.06, 5.64], [7.02, 9.83, 4.11], [9.16, 11.51, 4.11], [9.51, 11.98, 9.19], [6.1, 9.86, 6.78], [10.58, 4.03, 10.56], [8.89, 1.39, 3.92], [6.6, 10.97, 9.57], [6.9, 0.01, 2.27], [6.23, 3.18, 11.88], [8.78, 4.51, 12.53], [6.45, 12.56, 4.89], [7.99, 2.46, 1.5], [6.67, 5.07, 1.63], [8.94, 1.75, 11.46], [5.53, 12.51, 7.55], [5.72, 7.87, 1.09], [5.31, 2.63, 1.92], [8.17, 11.74, 6.85], [7.65, 10.0, 1.3], [8.28, 9.17, 8.31], [7.05, 7.3, 6.32], [8.55, 11.21, 11.53], [9.26, 6.47, 10.53], [6.56, 6.01, 11.38], [6.69, 0.36, 12.3], [7.89, 3.93, 9.75], [7.46, 8.68, 11.2]]}}, "density": {"method": "The volume that VASP's r²SCAN gave after the learned potential's quench.", "known_error": "Against 31 measured amorphous metals it was 3% high on average, and its root-mean-square error in a change was 9%.", "g_per_cm3": 6.25}, "resistivity": {"method": "Calculated by the Kubo–Greenwood formula, in r²SCAN without spin, by our plane-wave PAW DFT code, at 500 eV on a shifted 3×3×3 mesh. The formula's delta function is broadened to a half-width of 0.1 eV at 1/e of its height. The conductivity is averaged over the axes. The structure is VASP's relaxed one, with no thermal motion, so the temperature enters only by the Fermi function. Spin–orbit coupling, localisation beyond the cell, and a real sample's impurities, voids and surfaces are left out.", "known_error": "It narrowly missed our bar on 93 measured amorphous metals with under 40% of Mn, Fe and Co. It was about 10% low on average, and the root-mean-square error of the logarithm was 26% (32% among films), against 53% for one constant. By a split made afterwards, the 71 that are based on transition metals give 21% against 28%, with 83% of clearly different pairs in the right order, where our bar is 85%. All ten that measure over 300 µΩ cm came out at 0.4 to 0.7 of that. Only one of the 93 held nitrogen, and none was a boride or phosphide of an early transition metal.", "cautions": ["Some of these results are doubtful; see the notes after them."], "at_300_k_microohm_cm": 127.0, "at_other_broadenings_microohm_cm": {"0.05 eV": 132.0, "0.2 eV": 123.0, "0.4 eV": 123.0}, "notes_on_the_results": {"cautions": ["In this cell, Bragg reflections are stronger than in most of our glasses, and such partial order can lower the resistivity.", "Among the checked alloys that were calculated at 100 to 200 µΩ cm, one constant did as well as this method (22%), so a small difference from another such alloy may not be real."]}}, "density_of_states": {"method": "Our sums over the same levels, in r²SCAN without spin, by our plane-wave PAW DFT code, each broadened by exp(−x²/s²) with s = 0.15 eV, and counting both spins.", "known_error": "It wasn't checked against measurements. A measured Sommerfeld coefficient is larger than the bare one, by the electrons' coupling to vibrations and spins.", "at_the_fermi_level_per_ev_and_atom": 0.59}, "notes_on_the_results": {"caution": ["Some or all of this alloy's cells have partly unmixed, into domains about as wide as a cell. So the values can depend on the cell's size, and needn't be a uniform glass's."]}, "run_times": ["r²SCAN ground state and Kubo–Greenwood sums in our DFT code (100 atoms): 315 s on 16 vCPUs (AMD EPYC)."]}